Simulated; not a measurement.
{"formula": "K2Cu2MnCl6", "space_group": "C2/m", "property": "magnetic ground state among collinear orders", "method": {"name": "r²SCAN+U+rVV10 (U = 1.7 eV on Mn)", "program": "dft", "known_error": "On oxides and halides with a U in our tests, it told rightly whether a magnet has a net moment or is an antiferromagnet in 158 of 184, missed measured ordered moments by 0.3 μB on average, and gave an order to 10 of 11 that really have none. Its competing phases and elements may have used any of our builds. Put on one zero, their energies agreed within 0.13 meV per atom in nine of ten, but about one magnetic run in fifty ended in another state."}, "notes": ["The moments are spins alone, and a site's is that within a sphere whose radius is about 0.4 of its atom's shortest bond.", "r²SCAN binds monovalent Cu in halides too weakly against divalent Cu and the metal, by 0.3 to 0.5 eV for each Cu atom in our tests against measurement. So it makes the real CuCl, CuBr and CuI unstable, and halides with less Cu too stable.", "In our tests on five chlorides and bromides, the gap in r²SCAN with a U was up to 1.5 eV too narrow."], "caution": "Some of these results are doubtful; see the notes after them.", "structure": {"cell": {"a": 12.369, "b": 7.076, "c": 7.114, "beta": 121.31}, "sites": [["K", "4i", 0.2341, 0, 0.7043], ["Cu", "4i", 0.4438, 0, 0.2867], ["Mn", "2a", 0, 0, 0], ["Cl", "4i", 0.2364, 0, 0.1413], ["Cl", "8j", 0.0501, 0.2427, 0.2943]], "relaxed_in": "r²SCAN+U+rVV10 (U = 1.7 eV on Mn)", "starting_structure": "a calculated one from the Alexandria database"}, "values": {"magnetic_order": "antiferromagnetic", "kind_of_order_is_decided_in_this_method": true, "net_moment_μB_per_formula_unit": 0.0, "site_moments_μB": {"Mn": [4.47, -4.47]}, "list_of_orders": [{"order": "the ground state's order (spins opposed in all of the Mn–Mn pairs at 7.08 Å and 2/3 at 7.12 Å)", "energy_meV_per_magnetic_atom": -3.2}, {"order": "spins opposed in all of the Mn–Mn pairs at 7.08 Å and 1/3 at 7.12 Å", "energy_meV_per_magnetic_atom": -2.4}, {"order": "spins opposed in none of the Mn–Mn pairs at 7.08 Å and 1/3 at 7.12 Å", "energy_meV_per_magnetic_atom": -1.8}, {"order": "spins opposed in none of the Mn–Mn pairs at 7.08 Å and all at 7.12 Å", "energy_meV_per_magnetic_atom": -1.4}, {"order": "parallel spins", "energy_meV_per_magnetic_atom": 0}]}, "ground_state": {"method": "r²SCAN+U+rVV10", "program": "dft", "energy_above_hull_meV_per_atom": 50}, "notes_on_the_results": {"notes": ["By their coarse meshes of k-points, the list's energies can be several meV off.", "Spins are opposed in all of the Mn–Mn pairs at 7.08 Å and in 2/3 at 7.12 Å. The spins form alternating (1 1 −1) layers, 5.0 Å apart. With its spins parallel, the net moment is 5.00 μB per formula unit, which counts the spin outside the spheres too.", "This is the lowest state found from six collinear starts. The list's distances and energies, per Mn, are from rougher runs with fewer k-points, on the structure relaxed from parallel spins. With the full k-points, and relaxed only where that promised a gain, this state lies 3.2 meV per Mn below parallel spins. Relaxing this order promised next to no gain, so its structure is the one to which the parallel start relaxed. The list leaves out further states, from −1.3 up."]}}